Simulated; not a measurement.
{"formula": "C13H10N2O4", "space_group": "P2_1", "property": "electric field gradients and quadrupole couplings", "method": {"name": "r²SCAN+rVV10", "program": "dft", "known_error": "In our tests on 74 crystals, 83 quadrupole couplings of various elements lay typically 10% from the measured ones, and within 25% four times in five, though small ones can be far off."}, "notes": ["The gradients are for atoms at rest. Vzz is the tensor's principal value of largest size. A coupling is the size of eQVzz/h, for the isotope's tabulated quadrupole moment Q (Stone, IAEA, INDC(NDS)-0833, 2021). A site's number counts its element's sites in the structure's order.", "Our tests had no ²H, and no ¹⁴N in a molecule. Where water or a CH₃, NH₃ or NH₄ group turns, a measured coupling is an average, and can be far smaller.", "The remaining notes are on the crystal's structure and ground state.", "In a crystal of molecules, the gap in r²SCAN+rVV10 was typically 35 to 45% narrower than by G₀W₀ in our tests."], "values": {"sites": {"C1": {"Vzz_1e21_V_per_m2": 2.86, "asymmetry": 0.25}, "C2": {"Vzz_1e21_V_per_m2": -3.94, "asymmetry": 0.45}, "C3": {"Vzz_1e21_V_per_m2": 3.48, "asymmetry": 0.25}, "C4": {"Vzz_1e21_V_per_m2": 2.67, "asymmetry": 0.18}, "C5": {"Vzz_1e21_V_per_m2": 3.02, "asymmetry": 0.13}, "C6": {"Vzz_1e21_V_per_m2": -2.38, "asymmetry": 0.65}, "C7": {"Vzz_1e21_V_per_m2": 2.53, "asymmetry": 0.12}, "C8": {"Vzz_1e21_V_per_m2": -2.96, "asymmetry": 0.7}, "C9": {"Vzz_1e21_V_per_m2": 3.09, "asymmetry": 0.07}, "C10": {"Vzz_1e21_V_per_m2": 2.53, "asymmetry": 0.24}, "C11": {"Vzz_1e21_V_per_m2": 3.27, "asymmetry": 0.2}, "C12": {"Vzz_1e21_V_per_m2": 2.52, "asymmetry": 0.25}, "C13": {"Vzz_1e21_V_per_m2": -3.09, "asymmetry": 0.1}, "H1": {"Vzz_1e21_V_per_m2": 2.86, "asymmetry": 0.04, "isotope": "2H", "quadrupole_coupling_size_MHz": 0.198, "highest_NQR_line_MHz": 0.15}, "H2": {"Vzz_1e21_V_per_m2": 2.89, "asymmetry": 0.07, "isotope": "2H", "quadrupole_coupling_size_MHz": 0.2, "highest_NQR_line_MHz": 0.154}, "H3": {"Vzz_1e21_V_per_m2": 2.87, "asymmetry": 0.06, "isotope": "2H", "quadrupole_coupling_size_MHz": 0.198, "highest_NQR_line_MHz": 0.152}, "H4": {"Vzz_1e21_V_per_m2": 2.78, "asymmetry": 0.05, "isotope": "2H", "quadrupole_coupling_size_MHz": 0.192, "highest_NQR_line_MHz": 0.147}, "H5": {"Vzz_1e21_V_per_m2": 3.22, "asymmetry": 0.19, "isotope": "2H", "quadrupole_coupling_size_MHz": 0.222, "highest_NQR_line_MHz": 0.178}, "H6": {"Vzz_1e21_V_per_m2": 2.92, "asymmetry": 0.07, "isotope": "2H", "quadrupole_coupling_size_MHz": 0.202, "highest_NQR_line_MHz": 0.155}, "H7": {"Vzz_1e21_V_per_m2": 2.88, "asymmetry": 0.06, "isotope": "2H", "quadrupole_coupling_size_MHz": 0.199, "highest_NQR_line_MHz": 0.152}, "H8": {"Vzz_1e21_V_per_m2": 2.85, "asymmetry": 0.06, "isotope": "2H", "quadrupole_coupling_size_MHz": 0.197, "highest_NQR_line_MHz": 0.151}, "H9": {"Vzz_1e21_V_per_m2": 2.91, "asymmetry": 0.08, "isotope": "2H", "quadrupole_coupling_size_MHz": 0.201, "highest_NQR_line_MHz": 0.155}, "H10": {"Vzz_1e21_V_per_m2": 2.87, "asymmetry": 0.02, "isotope": "2H", "quadrupole_coupling_size_MHz": 0.199, "highest_NQR_line_MHz": 0.15}, "O1": {"Vzz_1e21_V_per_m2": 17.0, "asymmetry": 0.7, "isotope": "17O", "quadrupole_coupling_size_MHz": 10.5, "highest_NQR_line_MHz": 2.93}, "O2": {"Vzz_1e21_V_per_m2": -13.2, "asymmetry": 0.56, "isotope": "17O", "quadrupole_coupling_size_MHz": 8.16, "highest_NQR_line_MHz": 2.32}, "O3": {"Vzz_1e21_V_per_m2": -22.2, "asymmetry": 0.66, "isotope": "17O", "quadrupole_coupling_size_MHz": 13.7, "highest_NQR_line_MHz": 3.84}, "O4": {"Vzz_1e21_V_per_m2": -21.9, "asymmetry": 0.69, "isotope": "17O", "quadrupole_coupling_size_MHz": 13.6, "highest_NQR_line_MHz": 3.78}, "N1": {"Vzz_1e21_V_per_m2": -8.36, "asymmetry": 0.32, "Vzz_axis": "at 87° to the line to its nearest atom, an H", "isotope": "14N", "quadrupole_coupling_size_MHz": 4.13, "highest_NQR_line_MHz": 3.43}, "N2": {"Vzz_1e21_V_per_m2": -2.44, "asymmetry": 0.05, "Vzz_axis": "at 62° to its shortest bond (to O)", "isotope": "14N", "quadrupole_coupling_size_MHz": 1.21, "highest_NQR_line_MHz": 0.919}}}, "structure": {"cell": {"a": 5.946, "b": 5.064, "c": 18.27, "beta": 91.42}, "sites": [["C", "2a", 0.0098, 0, 0.1161], ["C", "2a", 0.0914, 0.6199, 0.8248], ["C", "2a", 0.1038, 0.2991, 0.9207], ["C", "2a", 0.1736, 0.8756, 0.5533], ["C", "2a", 0.1865, 0.0786, 0.6045], ["C", "2a", 0.1707, 0.2294, 0.2665], ["C", "2a", 0.3057, 0.5528, 0.8032], ["C", "2a", 0.3159, 0.2273, 0.8975], ["C", "2a", 0.3487, 0.6945, 0.5496], ["C", "2a", 0.3707, 0.0971, 0.6523], ["C", "2a", 0.42, 0.353, 0.84], ["C", "2a", 0.466, 0.2105, 0.4027], ["C", "2a", 0.4562, 0.4115, 0.3505], ["H", "2a", 0.0281, 0.1991, 0.9662], ["H", "2a", 0.0286, 0.8593, 0.5164], ["H", "2a", 0.0525, 0.2229, 0.6084], ["H", "2a", 0.1741, 0.0638, 0.0991], ["H", "2a", 0.2377, 0.6197, 0.2804], ["H", "2a", 0.3314, 0.0678, 0.4058], ["H", "2a", 0.3778, 0.6538, 0.7571], ["H", "2a", 0.3439, 0.538, 0.5091], ["H", "2a", 0.3803, 0.2536, 0.6925], ["H", "2a", 0.4137, 0.7925, 0.1757], ["O", "2a", 0.0218, 0.3175, 0.214], ["O", "2a", 0.2004, 0.9962, 0.2802], ["O", "2a", 0.3385, 0.8926, 0.9827], ["O", "2a", 0.3789, 0.4501, 0.0879], ["N", "2a", 0.2767, 0.4354, 0.2989], ["N", "2a", 0.4336, 0.009, 0.9335]], "relaxed_in": "r²SCAN+rVV10", "starting_structure": "a measured one from the Crystallography Open Database"}, "ground_state": {"method": "r²SCAN+rVV10", "program": "dft", "energy_above_hull_meV_per_atom": 331, "magnetic_order": "none"}, "notes_on_the_results": {"notes": ["By Löwdin's projections, N1's p orbital along the axis of Vzz holds 1.62 electrons, and the two across it 1.24 each on average; N2's p orbital along the axis of Vzz holds 1.13 electrons, and the two across it 1.05 each on average. These counts move charge from anions to cations, so they compare only between sites with like neighbours, and to about 0.03 electron. In our tests such counts followed large changes of a gradient, but not always those of about 10%."]}, "run_times": {"this_property": ["r²SCAN+rVV10 single point with electric field gradients (58 atoms, 84 k-points): 63 s on 16 vCPUs (Intel Xeon).", "r²SCAN+rVV10 single point (58 atoms, 84 k-points): 31 s on 16 vCPUs (AMD EPYC).", "Together these used 25 vCPU-minutes."]}}